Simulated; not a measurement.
{"formula": "Ti3Nb2Ge3", "space_group": "P6_3/mcm", "property": "relaxed structure and formation energy", "method": {"name": "r²SCAN", "program": "dft", "known_error": "On alloys and other crystals with few anions or none in our tests, it missed measured formation enthalpies by 0.05 eV per atom and volumes by 1.5% on average. Its competing phases and elements may have used any of our builds. Put on one zero, their energies agreed within 0.13 meV per atom in nine of ten, but about one magnetic run in fifty ended in another state."}, "notes": ["A learned potential took the relaxation's first steps, and DFT finished it. No distortion of lower symmetry was looked for, except any that an order of spins or orbitals brings, so the crystal may be unstable against one.", "The hull is built from a list of measured and predicted phases of these elements, in the same method. Most of those were relaxed by a learned potential and then loosely by DFT, which in a few left the potential's cell as it was.", "In our tests the cohesive energies of 22 transition metals missed by 0.4 eV per atom on average, and a compound carries its elements' errors in proportion.", "The states at the Fermi level are averaged over about 0.1 eV.", "The formation energy is relative to ω-Ti (lower in r²SCAN than its usual form), bcc Nb and diamond Ge.", "Our list of phases has no other structure of this formula, so none was compared."], "values": {"formation_energy_eV_per_atom": -0.641, "energy_above_hull_meV_per_atom": 47, "cohesive_energy_eV_per_atom": 5.46, "band_gap_eV": 0.0, "states_at_fermi_level_per_eV_per_atom": 0.65, "unenhanced_sommerfeld_coefficient_mJ_per_K2_per_mol_of_atoms": 1.54, "density_g_per_cm3": 6.78, "volume_Å3_per_atom": 16.75, "magnetic_order": "none", "dimensions_of_bonding": 3, "is_polar": false, "nearest_neighbours_Å": {"Ti–Ge": 2.57, "Nb–Nb": 2.65}, "neighbours": {"Ti": "5 Ge (2 at 2.57, 1 at 2.75 and 2 at 2.80 Å), 4 Nb at 3.16 Å and 6 Ti (4 at 3.31 and 2 at 3.45 Å)", "Nb": "2 Nb at 2.65 Å, 6 Ge at 2.73 Å and 6 Ti at 3.16 Å", "Ge": "5 Ti (2 at 2.57, 1 at 2.75 and 2 at 2.80 Å) and 4 Nb at 2.73 Å"}, "shortest_distances_of_other_pairs_Å": {"Ge–Ge": 3.22}, "lowest_mixture_of_other_formulas": [{"formula": "Ti3Nb7Ge6", "space_group": "Cm", "share_of_atoms": 0.571, "formation_energy_eV_per_atom": -0.641, "structure_is_from": "our own calculations"}, {"formula": "Ti5Ge3", "space_group": "P6_3/mcm", "share_of_atoms": 0.429, "formation_energy_eV_per_atom": -0.75, "structure_is_from": "the Materials Project"}], "energy_above_that_mixture_meV_per_atom": 47}, "structure": {"cell": {"a": 7.64, "c": 5.302}, "sites": [["Ti", "6g", 0.2605, 0, 0.25], ["Nb", "4d", "1/3", "2/3", 0], ["Ge", "6g", 0.6198, 0, 0.25]], "relaxed_in": "r²SCAN", "before_relaxation": {"source": "a calculated one, made by putting other elements into a structure from the Materials Project or the Crystallography Open Database and relaxing it with the learned potential PET-OMat", "space_group": "P6_3/mcm", "cell": {"a": 7.662, "c": 5.354}, "sites": [["Ti", "6g", 0.2603, 0, 0.25], ["Nb", "4d", "1/3", "2/3", 0], ["Ge", "6g", 0.6195, 0, 0.25]]}}, "notes_on_the_results": {"notes": ["No lower state came from starting with parallel or opposed spins."]}, "run_times": {"relaxation_and_ground_state": ["The learned potential PET-MAD, first guess at the structure, which DFT may not use (16 atoms): 10 s on 4 vCPUs (AMD EPYC).", "r²SCAN single point, 10 runs (16 atoms): from 8 s (252 k-points, light settings) to 59 s (175 k-points, spin-polarised, light settings) on 4 vCPUs, summing to 4.2 min.", "r²SCAN single point, 2 runs (32 atoms, 126 k-points, spin-polarised, light settings): 50 to 84 s each on 16 vCPUs (AMD EPYC).", "r²SCAN relaxation (16 atoms, 175 k-points, 5 steps): 21 s on 4 vCPUs (AMD EPYC).", "r²SCAN single point with band energies (16 atoms, 200 k-points, bands at 104 k-points): 28 s on 4 vCPUs (Intel Xeon 6975P-C).", "Together these used 57 vCPU-minutes."]}}